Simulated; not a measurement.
{"formula": "KCmCl4", "space_group": "P-1", "property": "relaxed structure and formation energy", "method": {"name": "r²SCAN+rVV10", "program": "dft", "known_error": "On compounds of Pa to Cm in our tests, with or without rVV10, it missed over 50 measured formation enthalpies by 0.07 to 0.08 eV per atom and 147 volumes by 2.2% on average."}, "notes": ["DFT took every step of the relaxation. No distortion of lower symmetry was looked for, except any that an order of spins or orbitals brings, so the crystal may be unstable against one.", "The values with spin–orbit coupling rest on a further run, with no atom moved and the spins started along c. All the others leave it out. With Pa to Cm we haven't tested the coupling's effect on the formation energy against measurement, and it can differ much between functionals and between programs.", "The hull is built from a list of measured and predicted phases of these elements, in the same method. Most of those were relaxed by a learned potential and then loosely by DFT, which in a few left the potential's cell as it was.", "In our tests the cohesive energies of Th to Cm missed by up to 1 eV per atom.", "The density takes Cm's mass number as 247.", "A label such as Cl1 counts that element's sites, in the structure's order.", "The formation energy is relative to bcc K, antiferromagnetic distorted double hcp Cm and Cl₂ molecules.", "Nearly all the compounds of Cm from which the hull is built are copies of like elements' compounds, so a missing competing phase is likelier than usual.", "Curium has no stable isotope, so this crystal is radioactive.", "The gap of a halide in r²SCAN+rVV10 is typically 25 to 35% too narrow, by our tests.", "With spin–orbit coupling a gap in r²SCAN+rVV10 is usually too narrow, so it needn't be nearer the real one than the gap without.", "r²SCAN+rVV10 can choose the wrong magnetic order, or give one to a crystal that really has none."], "values": {"formation_energy_eV_per_atom": -2.528, "energy_above_hull_meV_per_atom": 28, "cohesive_energy_eV_per_atom": 4.25, "band_gap_eV": 4.14, "gap_is_direct": false, "least_direct_gap_eV": 4.15, "density_g_per_cm3": 4.26, "volume_Å3_per_atom": 27.83, "magnetic_order": "antiferromagnetic", "kind_of_order_is_decided_in_this_method": true, "net_moment_μB_per_formula_unit": 0.0, "formation_energy_with_spin_orbit_eV_per_atom": -2.513, "band_gap_with_spin_orbit_eV": 3.68, "dimensions_of_bonding": 3, "is_polar": false, "nearest_neighbours_Å": {"Cm–Cl": 2.66, "K–Cl": 3.1}, "neighbours": {"K": "7 Cl at 3.10 to 3.34 Å [2 more Cl at 3.93 to 3.99 Å]", "Cm": "7 Cl at 2.66 to 2.90 Å", "Cl1": "2 Cm at 2.78 and 2.79 Å (100° apart) and 2 K at 3.11 and 3.13 Å", "Cl2": "2 Cm at 2.79 and 2.82 Å (109° apart) and 2 K at 3.16 and 3.34 Å", "Cl3": "1 Cm at 2.66 Å and 2 K at 3.10 and 3.15 Å", "Cl4": "2 Cm at 2.72 and 2.90 Å and 1 K at 3.12 Å"}, "lowest_mixture_of_other_formulas": [{"formula": "K2CmCl5", "space_group": "Pnma", "share_of_atoms": 0.667, "formation_energy_eV_per_atom": -2.519, "structure_is_by_analogy": true}, {"formula": "CmCl3", "space_group": "P6_3/m", "share_of_atoms": 0.333, "formation_energy_eV_per_atom": -2.631}], "energy_above_that_mixture_meV_per_atom": 28}, "structure": {"cell": {"a": 6.536, "b": 6.811, "c": 7.601, "alpha": 89.51, "beta": 91, "gamma": 80.83}, "sites": [["K", "2i", 0.2221, 0.2095, 0.0416], ["Cm", "2i", 0.2052, 0.7054, 0.4431], ["Cl", "2i", 0.0758, 0.4968, 0.7277], ["Cl", "2i", 0.0984, 0.9919, 0.6998], ["Cl", "2i", 0.3555, 0.7531, 0.1249], ["Cl", "2i", 0.4144, 0.2995, 0.4047]], "relaxed_in": "r²SCAN+rVV10", "before_relaxation": {"source": "a guess, made by putting other elements into another crystal's structure, with its cell estimated from like compounds, by learned potentials and a fit to DFT's volumes", "space_group": "P-1", "cell": {"a": 6.859, "b": 6.984, "c": 7.637, "alpha": 88.99, "beta": 88.92, "gamma": 77.85}, "sites": [["K", "2i", 0.2255, 0.2036, 0.0383], ["Cm", "2i", 0.2069, 0.6995, 0.4463], ["Cl", "2i", 0.0573, 0.4959, 0.7211], ["Cl", "2i", 0.0963, 0.9942, 0.6944], ["Cl", "2i", 0.3638, 0.7585, 0.1344], ["Cl", "2i", 0.436, 0.3093, 0.397]]}}, "notes_on_the_results": {"notes": ["Through its 7 Cl, Cm shares edges with 3 Cm. That count leaves out K.", "Another structure of this formula, one built by analogy with a form of LiGdCl₄, in space group I4_1/a, lies 52 meV per atom above the crystal.", "The relaxed crystal is itself among the listed phases, one built by analogy with a form of NaGdCl₄.", "The band gap is indirect, from a point near k = (0.12, 0.02, 0.38) to the zone-boundary point k = (0.5, 0.5, 0). The least direct gap lies at the zone-boundary point k = (0, 0, 0.5). Here k is in the reciprocal axes of the conventional cell."]}, "run_times": {"relaxation_and_ground_state": ["r²SCAN+rVV10 single point, 25 runs (spin-polarised): from 17 s (12 atoms, 36 k-points, light settings) to 98 s (12 atoms, 120 k-points) on 16 vCPUs, summing to 13 min.", "r²SCAN+rVV10 relaxation, 2 runs (12 atoms, 36 k-points, spin-polarised): 64 s (2 steps) and 95 s (8 steps) on 16 vCPUs (Intel Xeon).", "r²SCAN+rVV10 single point with band energies, 4 runs (12 atoms, spin-polarised): from 39 s (3×3×3 k-mesh, bands at 13 k-points) to 2.4 min (120 k-points, bands at 112 k-points) on 16 vCPUs (Intel Xeon), summing to 6.5 min.", "r²SCAN+rVV10+SOC single point with band energies, 2 runs (12 atoms, 3×3×3 k-mesh): 3.0 min (bands at 13 k-points) and 17 min (with a search for the band edges over many further k-points) on 16 vCPUs (Intel Xeon).", "Together these used 11 vCPU-hours."]}}